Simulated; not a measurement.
{"formula": "CeTaO4", "space_group": "P2_1/c", "property": "dielectric response", "method": {"name": "r²SCAN+U (U = 1 eV on Ce) finite displacements for the vibrations and the Born charges, by forces and Berry phases, and HSE06 perturbation theory for the electronic permittivity, at 0 K, in its magnetic order", "program": "dft", "known_error": "In our tests of this method on magnetic insulators in which HSE06 gave a value, most of them with a U, the electronic permittivity was typically 5% from the measured one (12 crystals, whose mean errors reached 10%), and the static one typically 7% (15, many measured at room temperature, whose mean errors reached 21%)."}, "notes": ["Perturbation theory here doesn't take r²SCAN with spin, so the electronic permittivity is HSE06's, on the same structure.", "The indices and the reflectance, at normal incidence, hold well below the gap and above the vibrations, and the polarisability is by Clausius and Mossotti's relation. A single permittivity is a mean over directions, and the single index and the reflectance follow from the mean electronic permittivity. The principal indices are listed lowest first, and the birefringence is their spread.", "Tensors have x along a and y in the plane of a and b, and a Born tensor is that of the atom at its site's listed position, with a row for each direction of the field. An element's sites are numbered in the structure's order.", "The listed frequencies are harmonic, at Γ and transverse, with each degenerate set given once. Stability away from Γ wasn't calculated.", "The values leave out spin–orbit coupling.", "The remaining notes are on the crystal's structure and ground state.", "In our tests on UO₂, CeO₂ and CeF₃, the gap in r²SCAN+U was about 1 to 3 eV too narrow (against the measured gaps in Chen and Kaltsoyannis, J. Phys. Chem. C 126, 11426, 2022; Lukens et al., Chemical Science, 2023; and Itoh et al., Journal of Luminescence, 2009).", "r²SCAN+U can choose the wrong magnetic order, or give one to a crystal that really has none."], "caution": "Some of these results are doubtful; see the notes after them.", "values": {"static_permittivity": 37.8, "electronic_permittivity": 4.46, "ionic_permittivity": 33.3, "refractive_index": 2.11, "principal_refractive_indices": [2.079, 2.127, 2.128], "birefringence": 0.049, "reflectance_below_the_gap": 0.128, "electronic_polarisability_Å3_per_formula_unit": 10.3, "static_permittivity_tensor": [[30.8, 0, 0.9], [0, 26.5, 0], [0.9, 0, 56.1]], "electronic_permittivity_tensor": [[4.33, 0, 0.04], [0, 4.52, 0], [0.04, 0, 4.52]], "born_charges_e": [{"site": "Ce", "mean": 4.26, "tensor": [[3.98, 0.44, -0.14], [0.05, 4.48, 0.17], [-0.08, 0.03, 4.31]]}, {"site": "Ta", "mean": 7.15, "tensor": [[6.93, -0.28, 0.22], [0.44, 7.02, -0.09], [0.13, 0.91, 7.5]]}, {"site": "O1", "mean": -2.86, "tensor": [[-3.47, -0.3, -0.23], [-0.43, -2.83, 0.31], [-0.17, 0.31, -2.27]]}, {"site": "O2", "mean": -2.71, "tensor": [[-2.31, -0.94, -0.13], [-1.03, -3.32, -0.58], [-0.13, -0.44, -2.51]]}, {"site": "O3", "mean": -2.93, "tensor": [[-1.51, -0.37, 0.69], [-0.32, -1.96, -0.21], [0.63, 0, -5.31]]}, {"site": "O4", "mean": -2.91, "tensor": [[-3.62, -1.65, -0.4], [-1.55, -3.41, -0.81], [-0.37, -0.77, -1.72]]}], "infrared_active_frequencies_cm-1": [77, 91, 120, 129, 138, 158, 160, 180, 187, 198, 215, 248, 267, 272, 273, 287, 298, 300, 310, 333, 363, 383, 426, 439, 463, 499, 555, 564, 587, 620, 641, 812, 837], "permittivity_that_each_adds": [0.01, 6.6, 3.65, 1.1, 1.15, 4.52, 0.65, 0.05, 0.42, 3.11, 0.17, 0.36, 1.61, 1.31, 0.31, 0.61, 1.97, 2.1, 0.07, 1.54, 0.05, 0.13, 0.42, 0.0, 0.54, 0.09, 0.13, 0.34, 0.13, 0.03, 0.11, 0.02, 0.01], "other_optical_frequencies_cm-1": [53, 58, 94, 95, 114, 116, 123, 128, 153, 156, 176, 195, 201, 223, 249, 271, 280, 312, 317, 339, 361, 362, 372, 398, 420, 435, 447, 486, 502, 549, 565, 600, 612, 622, 719, 864], "highest_polar_longitudinal_frequency_cm-1": 844}, "structure": {"cell": {"a": 7.667, "b": 5.524, "c": 7.77, "beta": 100.59}, "sites": [["Ce", "4e", 0.1531, 0.2272, 0.3974], ["Ta", "4e", 0.3344, 0.7326, 0.1915], ["O", "4e", 0.1175, 0.518, 0.1694], ["O", "4e", 0.1688, 0.5063, 0.6334], ["O", "4e", 0.3328, 0.658, 0.9456], ["O", "4e", 0.4446, 0.0851, 0.7937]], "relaxed_in": "r²SCAN+U (U = 1 eV on Ce)", "starting_structure": "a measured one from the Crystallography Open Database"}, "ground_state": {"method": "r²SCAN+U", "program": "dft", "energy_above_hull_meV_per_atom": 0, "magnetic_order": "ferromagnetic", "kind_of_order_is_decided_in_this_method": false}, "notes_on_the_results": {"notes": ["Of the 33.3 that the ions add to the mean permittivity, 6.60 comes from the vibration at 91 cm⁻¹ (kinetic energy 53% Ta and 40% Ce), 4.52 from that at 158 cm⁻¹ (50% Ta, 35% O and 16% Ce) and 3.65 from that at 120 cm⁻¹ (57% Ce, 28% O and 15% Ta). The polar vibrations' mean frequency, weighted by what each adds and taken over inverse squares, is 144 cm⁻¹.", "The lowest optical vibration's kinetic energy is 89% Ta, and the highest one's 100% O.", "Where the gap without exact exchange is narrow or closed, as it is here, HSE06's electronic permittivity can be far off.", "The structure's symmetry forbids piezoelectricity.", "For comparison, the crystal was relaxed again and calculated wholly in PBEsol, with a U of 4 eV on Ce. Its volume there is 1.2% smaller. Its gap on the k-mesh is then 2.01 eV. That gives a mean electronic permittivity of 5.24 and a static one of 41.7, with the lowest vibration at 47 cm⁻¹. That relaxation, and any run in PBEsol with phonons or Berry phases, count in this record's times, but not in its values.", "The remaining notes are on the crystal's structure and ground state.", "The magnetic order is undecided, since the lowest states are too close to rank with confidence."]}, "run_times": {"this_property": ["r²SCAN+U finite-difference Γ-point phonons with their ground state (24 atoms, 72 k-points, spin-polarised): 61 min on 16 vCPUs (AMD EPYC).", "r²SCAN+U single point with Berry-phase polarisation, 37 runs (24 atoms, 175 k-points, spin-polarised): 3.6 to 12 min each on 16 vCPUs (AMD EPYC), summing to 4.8 h.", "HSE06 single point (24 atoms, 24 k-points, spin-polarised): 20 min on 16 vCPUs (AMD EPYC).", "HSE06 DFPT permittivity and Born charges with their ground state (24 atoms, 24 k-points, spin-polarised): 2.0 h on 32 vCPUs (AMD EPYC).", "PBEsol+U single point, 4 runs (24 atoms, spin-polarised): from 32 s (18 k-points, light settings) to 6.6 min (32 k-points) on 4 vCPUs, summing to 9.1 min.", "PBEsol+U single point (24 atoms, 120 k-points, spin-polarised): 61 s on 16 vCPUs (AMD EPYC).", "PBEsol+U search for the lowest filling of the orbitals, 2 runs (24 atoms, 12 k-points, spin-polarised, light settings): 23 to 99 s each on 4 vCPUs (AMD EPYC).", "PBEsol+U relaxation (24 atoms, 32 k-points, spin-polarised, 8 steps): 2.1 min on 16 vCPUs (AMD EPYC).", "PBEsol+U single point with band energies, 3 runs (24 atoms, 120 k-points, spin-polarised): from 42 s (bands at 53 k-points) to 64 s (bands at 94 k-points) on 16 vCPUs (AMD EPYC), summing to 2.6 min.", "PBEsol+U DFPT Γ-point phonons, permittivity and Born charges with their ground state (24 atoms, 54 k-points, 96-point k-mesh for the field's response in a reduced basis, spin-polarised): 58 min on 16 vCPUs (AMD EPYC).", "Together these used 180 vCPU-hours."]}}